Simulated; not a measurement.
{"formula": "CoC4N6", "space_group": "Pnnm", "property": "electronic permittivity and Born charges", "method": {"name": "HSE06 perturbation theory, with the ions held, on the structure from r²SCAN, in its magnetic order", "program": "dft", "known_error": "In our tests of HSE06 on 15 magnetic insulators, beside four in which it gave no value or didn't finish, the electronic permittivity was typically 6% from the measured one, and no crystal's mean error was much over 10%, except in two compounds of Eu, whose values were 20 and 51% too high."}, "notes": ["The indices and the reflectance, at normal incidence, hold well below the gap and above the vibrations, and the polarisability is by Clausius and Mossotti's relation. A single permittivity is a mean over directions, and the single index and the reflectance follow from the mean electronic permittivity. The principal indices are listed lowest first, and the birefringence is their spread.", "Tensors have x along a and y in the plane of a and b, and a Born tensor is that of the atom at its site's listed position, with a row for each direction of the field. An element's sites are numbered in the structure's order.", "The structure's stability wasn't tested in HSE06.", "The remaining notes are on the crystal's structure and ground state.", "r²SCAN can choose the wrong magnetic order, or give one to a crystal that really has none."], "caution": "Some of these results are doubtful; see the notes after them.", "structure": {"cell": {"a": 6.029, "b": 7.057, "c": 7.38}, "sites": [["Co", "2a", 0, 0, 0], ["C", "8h", 0.2516, 0.3392, 0.1529], ["N", "4g", 0.1837, 0.2664, 0], ["N", "8h", 0.1964, 0.8945, 0.205]], "relaxed_in": "r²SCAN", "starting_structure": "a measured one from the Crystallography Open Database"}, "values": {"electronic_permittivity": 2.87, "refractive_index": 1.69, "principal_refractive_indices": [1.509, 1.551, 1.984], "birefringence": 0.475, "reflectance_below_the_gap": 0.066, "electronic_polarisability_Å3_per_formula_unit": 14.4, "electronic_permittivity_tensor": [[2.28, 0, 0], [0, 2.4, 0], [0, 0, 3.94]], "born_charges_e": [{"site": "Co", "mean": 2.35, "tensor": [[2.02, 0.45, 0], [0.2, 2.35, 0], [0, 0, 2.67]]}, {"site": "C", "mean": 1.27, "tensor": [[0.47, 0.16, 0.65], [0.14, 0.54, 0.8], [0.7, 0.95, 2.79]]}, {"site": "N1", "mean": -1.65, "tensor": [[-0.69, -0.58, 0], [-0.45, -0.99, 0], [0, 0, -3.27]]}, {"site": "N2", "mean": -1.03, "tensor": [[-0.63, 0.07, -0.37], [0.1, -0.63, 0.42], [-0.38, 0.48, -1.83]]}]}, "ground_state": {"method": "r²SCAN", "program": "dft", "energy_above_hull_meV_per_atom": 333, "magnetic_order": "ferromagnetic"}, "notes_on_the_results": {"notes": ["Where the gap without exact exchange is narrow or closed, as it is here, HSE06's electronic permittivity can be far off.", "The remaining notes are on the crystal's structure and ground state.", "Without a U, the gap in r²SCAN of a compound with moments on an open d shell can be several times too narrow."]}, "run_times": {"this_property": ["HSE06 single point (22 atoms, 36 k-points, spin-polarised): 68 s on 16 vCPUs (AMD EPYC).", "HSE06 DFPT permittivity and Born charges with their ground state (22 atoms, 36 k-points, further k-points of its own for the field's response, spin-polarised): 5.0 min on 32 vCPUs (Intel Xeon).", "Together these used 3.0 vCPU-hours."]}}